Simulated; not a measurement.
{"formula": "YMg2Pd", "space_group": "Cmcm", "property": "optical response and colour of a metal", "method": {"name": "r²SCAN", "program": "dft", "known_error": "In our tests on 21 metals, its reflectance near 633 nm missed the measured one by 4 percentage points in the median, but by 19 to 28 in copper, TiN and AuAl₂, and in an earlier test by 38 in VN."}, "notes": ["The spectrum is that of independent particles, without local fields or spin–orbit coupling. The free electrons' damping isn't calculated, but taken as 0.1 eV. The transitions between bands are smeared by 0.1 eV, and their lifetimes, which would smooth peaks and dips, are left out.", "A reflectance is a flat surface's at normal incidence, and the colour is that of its mirror reflection in daylight. They and ε are means over polarisations. The film is free-standing and has that mean ε, and the sunlight is AM1.5G. The sphere is far smaller than the wavelength, and a value for a range is a mean over photon energy.", "The lowest plasmon is taken as the first energy at which ε₁ rises through zero with an ε₂ under 2, or under 5 if that zero is sharp. The strongest peak of energy loss can lie far higher. Over 8 eV ε₁ often grazes zero, so the plasmon can be many eV wide, and another zero could have counted. Its energy hasn't been tested against measurement."], "structure": {"cell": {"a": 4.186, "b": 10.139, "c": 8.288}, "sites": [["Y", "4c", 0, 0.0593, 0.25], ["Mg", "8f", 0, 0.35, 0.0537], ["Pd", "4c", 0, 0.7687, 0.25]], "relaxed_in": "r²SCAN", "starting_structure": "a calculated one from the Open Quantum Materials Database"}, "values": {"unscreened_plasma_energy_of_free_electrons_eV": 3.7, "least_unscreened_plasma_energy_over_polarisations_eV": 2.95, "polarisation_of_plasmon_and_onset": "along a", "lowest_plasmon_eV": 11.09, "interband_onset_eV": null, "reflectance_percent": {"450 nm": 65, "550 nm": 66, "633 nm": 66, "650 nm": 66}, "permittivity_at_633_nm": {"ε1": -11, "ε2": 18}, "interband_ε2": {"0.5 eV": 84, "0.75 eV": 59, "1 eV": 38, "1.25 eV": 28, "1.5 eV": 24, "2 eV": 17, "3 eV": 4.6, "5 eV": 5.4}, "plasmonic_quality_−ε1/ε2_at_633_nm": 0.61, "colour_CIELAB": {"L*": 85, "a*": 0, "b*": 1, "C*": 1}, "sunlight_absorbed_by_an_opaque_piece_percent": 33, "daylight_through_a_10_nm_film_percent": 28, "width_of_hyperbolic_range_eV": 0.0, "absorption_of_a_small_sphere_in_water_um2_per_um3": {"400 to 700 nm": 25, "700 to 1350 nm": 4.9}, "mean_interband_ε2_from_800_to_2500_nm": 44}, "ground_state": {"method": "r²SCAN", "program": "dft", "energy_above_hull_meV_per_atom": 0, "magnetic_order": "none"}, "notes_on_the_results": {"notes": ["The free electrons' plasma energy is 3.70 eV (4.4 along a, 2.9 along b and 3.6 along c). The plasmon is given for light polarised along a, where the crystal conducts best. With the transitions between bands, the lowest plasmon lies at 11.09 eV, where that polarisation's ε₁ rises through zero and ε₂, with the free electrons' part, is 0.67. By axis, the lowest plasmons are: none under 8 eV along a, none under 8 eV along b and 3.26 eV along c.", "Up to 8 eV, the mean ε₂ of the transitions between bands has a local peak of 7.5 at 3.8 eV. For light polarised along a, the ε₂ of the transitions between bands is already over 1 at 0.3 eV, the lowest energy that is looked at, so no onset is given. A clear window, in which it stays under 1 just above the plasmon, is looked for only where the plasmon lies under 5 eV.", "At 633 nm, depending on the polarisation, it reflects 67% along a, 70% along b and 60% along c, a contrast of 10 points.", "Between 0.5 and 5 eV, a small sphere of it in water absorbs with its most prominent peak at 3.17 eV, where its cross-section for each volume is 78 μm² per μm³ and ε is −3.7 + 4.0i for the polarisation that absorbs most. The sphere's plasmon needs ε₁ near −3.5 and a small ε₂.", "From 3.26 eV to 3.67 eV, ε₁ is negative for one polarisation and positive for another. But to count as hyperbolic it has to be larger in size than ε₂ in both, and no such range is 0.05 eV wide. Within that stretch it comes nearest at 3.44 eV, where ε is −1.6 + 5.1i along a, −1.3 + 4.8i along b and 1.9 + 6.5i along c."]}, "run_times": {"this_property": ["r²SCAN single point with independent-particle optics (8 atoms, 432 k-points, 216-point k-mesh for the optics, 122 bands, k·p interpolation between the k-points): 1.9 min on 4 vCPUs (AMD EPYC)."]}}